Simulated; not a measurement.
{"series": "ZrO2 with n Ce on cation sites, in a cell of 32 formula units, as a (001) film at 0% strain", "what_changes": "the number n", "about": "These values are gathered from the members' own records, and the series may have further members that aren't given here. A pair of members is compared in the methods that have both. The methods disagree on it if two put it in opposite orders, each by more than any stated margin, and it's otherwise too close to tell if one is within that margin. Signs are counted likewise. A percentage is null where the mean size is within the margin. Agreement between methods doesn't show that they're right.", "quantities": [{"quantity": "the monoclinic (P2₁/c) phase's energy over that of the polar phase in the film's named orientation, in meV per formula unit", "methods_and_checks": ["DFT, from structures that the learned potential PET-MAD proposed. Each semilocal functional has its own relaxations, and any other method is a single point on those of r²SCAN+rVV10. A film is a bulk cell, strained from its own composition's stress-free polar phase. This phase takes its lowest orientation on that plane in r²SCAN+rVV10, while the polar one that it's set against isn't turned. The other methods mostly keep that orientation, which needn't be their lowest. The nearest checks against measurements follow, for r²SCAN+rVV10. The tetragonal phase's energy over the monoclinic's at 0 K, against the heats of that change in hot HfO2 and ZrO2: 28% too high on 2 values (mark 30%); the change is 98% off. This missed our marks. Whether the dopants with which one lab found a high remanent polarisation (Y, La, Sr, Ba, Nd, Sm and Er) favour polar over monoclinic HfO2, at 6.25%, more than those with a low one (Al, Ga, In, Mg, Co and Ni): 42 of 42 pairs go the right way. This met our marks. The order within either group wasn't tested. Which way HfO2's phases move with more Y, Sr, Ba, Mg or Ce, against experiment: 5 of 6 go the right way. This met our marks. The wrong one is Mg's."], "members": [{"member": "n = 0 (Zr32O64)", "r²SCAN+rVV10": -30.3, "r²SCAN": -43.7, "PBEsol": -47.5, "LDA": -35.6, "HSE06": -52.7, "RPA@r²SCAN": -34.1}, {"member": "n = 2 (Zr30Ce2O64)", "r²SCAN+rVV10": -16.3, "r²SCAN": -29.8, "PBEsol": -33.8, "LDA": -20.8, "HSE06": -40.9}, {"member": "n = 4 (Zr28Ce4O64)", "r²SCAN+rVV10": -3.0, "r²SCAN": -16.6, "PBEsol": -20.7, "LDA": -6.4, "HSE06": -28.2}], "agreement": {"margin": 2.0, "all methods": {"on_each_member's_sign": {"agree": 3, "disagree": 0}, "on_each_pair's_order": {"agree": 3, "disagree": 0}}, "r²SCAN against r²SCAN+rVV10": {"on_each_member's_sign": {"agree": 3, "disagree": 0}, "on_each_pair's_order": {"agree": 3, "disagree": 0}, "mean_difference": -13.5, "mean_absolute_difference_as_percent_of_the_mean_size": 81.7, "mean_absolute_difference_in_changes_between_members_as_percent_of_their_mean_size": 0.7}, "PBEsol against r²SCAN+rVV10": {"on_each_member's_sign": {"agree": 3, "disagree": 0}, "on_each_pair's_order": {"agree": 3, "disagree": 0}, "mean_difference": -17.5, "mean_absolute_difference_as_percent_of_the_mean_size": 105.6, "mean_absolute_difference_in_changes_between_members_as_percent_of_their_mean_size": 1.8}, "LDA against r²SCAN+rVV10": {"on_each_member's_sign": {"agree": 3, "disagree": 0}, "on_each_pair's_order": {"agree": 3, "disagree": 0}, "mean_difference": -4.4, "mean_absolute_difference_as_percent_of_the_mean_size": 26.6, "mean_absolute_difference_in_changes_between_members_as_percent_of_their_mean_size": 7.0}, "HSE06 against r²SCAN+rVV10": {"on_each_member's_sign": {"agree": 3, "disagree": 0}, "on_each_pair's_order": {"agree": 3, "disagree": 0}, "mean_difference": -24.1, "mean_absolute_difference_as_percent_of_the_mean_size": 145.6, "mean_absolute_difference_in_changes_between_members_as_percent_of_their_mean_size": 10.3}}}, {"quantity": "the tetragonal (P4₂/nmc) phase's energy over that of the polar phase in the film's named orientation, in meV per formula unit", "methods_and_checks": ["DFT, from structures that the learned potential PET-MAD proposed. Each semilocal functional has its own relaxations, and any other method is a single point on those of r²SCAN+rVV10. A film is a bulk cell, strained from its own composition's stress-free polar phase. This phase takes its lowest orientation on that plane in r²SCAN+rVV10, while the polar one that it's set against isn't turned. The other methods mostly keep that orientation, which needn't be their lowest. The nearest checks against measurements follow, for r²SCAN+rVV10. The tetragonal phase's energy over the monoclinic's at 0 K, against the heats of that change in hot HfO2 and ZrO2: 28% too high on 2 values (mark 30%); the change is 98% off. This missed our marks. Whether the dopants with which one lab found a high remanent polarisation (Y, La, Sr, Ba, Nd, Sm and Er) favour polar over monoclinic HfO2, at 6.25%, more than those with a low one (Al, Ga, In, Mg, Co and Ni): 42 of 42 pairs go the right way. This met our marks. The order within either group wasn't tested. Which way HfO2's phases move with more Y, Sr, Ba, Mg or Ce, against experiment: 5 of 6 go the right way. This met our marks. The wrong one is Mg's."], "members": [{"member": "n = 0 (Zr32O64)", "r²SCAN+rVV10": 32.5, "r²SCAN": 34.5, "PBEsol": 32.9, "LDA": 22.7, "HSE06": 37.0, "RPA@r²SCAN": 35.2}, {"member": "n = 2 (Zr30Ce2O64)", "r²SCAN+rVV10": 22.3, "r²SCAN": 25.3, "PBEsol": 21.6, "LDA": 9.4, "HSE06": 27.8}, {"member": "n = 4 (Zr28Ce4O64)", "r²SCAN+rVV10": 13.4, "r²SCAN": 17.6, "PBEsol": 11.9, "LDA": -2.4, "HSE06": 20.3}], "agreement": {"margin": 2.0, "all methods": {"on_each_member's_sign": {"agree": 2, "disagree": 1}, "on_each_pair's_order": {"agree": 3, "disagree": 0}}, "r²SCAN against r²SCAN+rVV10": {"on_each_member's_sign": {"agree": 3, "disagree": 0}, "on_each_pair's_order": {"agree": 3, "disagree": 0}, "mean_difference": 3.07, "mean_absolute_difference_as_percent_of_the_mean_size": 13.5, "mean_absolute_difference_in_changes_between_members_as_percent_of_their_mean_size": 11.5}, "PBEsol against r²SCAN+rVV10": {"on_each_member's_sign": {"agree": 3, "disagree": 0}, "on_each_pair's_order": {"agree": 3, "disagree": 0}, "mean_difference": -0.6, "mean_absolute_difference_as_percent_of_the_mean_size": 3.8, "mean_absolute_difference_in_changes_between_members_as_percent_of_their_mean_size": 9.9}, "LDA against r²SCAN+rVV10": {"on_each_member's_sign": {"agree": 2, "disagree": 1}, "on_each_pair's_order": {"agree": 3, "disagree": 0}, "mean_difference": -12.8, "mean_absolute_difference_as_percent_of_the_mean_size": 56.5, "mean_absolute_difference_in_changes_between_members_as_percent_of_their_mean_size": 31.4}, "HSE06 against r²SCAN+rVV10": {"on_each_member's_sign": {"agree": 3, "disagree": 0}, "on_each_pair's_order": {"agree": 3, "disagree": 0}, "mean_difference": 5.63, "mean_absolute_difference_as_percent_of_the_mean_size": 24.8, "mean_absolute_difference_in_changes_between_members_as_percent_of_their_mean_size": 12.6}}}, {"quantity": "the best-oriented polar phase's energy over that of the polar phase in the film's named orientation, in meV per formula unit", "methods_and_checks": ["DFT, from structures that the learned potential PET-MAD proposed. Each semilocal functional has its own relaxations, and any other method is a single point on those of r²SCAN+rVV10. A film is a bulk cell, strained from its own composition's stress-free polar phase. This phase takes its lowest orientation on that plane in r²SCAN+rVV10, while the polar one that it's set against isn't turned. The other methods mostly keep that orientation, which needn't be their lowest. The nearest checks against measurements follow, for r²SCAN+rVV10. The tetragonal phase's energy over the monoclinic's at 0 K, against the heats of that change in hot HfO2 and ZrO2: 28% too high on 2 values (mark 30%); the change is 98% off. This missed our marks. Whether the dopants with which one lab found a high remanent polarisation (Y, La, Sr, Ba, Nd, Sm and Er) favour polar over monoclinic HfO2, at 6.25%, more than those with a low one (Al, Ga, In, Mg, Co and Ni): 42 of 42 pairs go the right way. This met our marks. The order within either group wasn't tested. Which way HfO2's phases move with more Y, Sr, Ba, Mg or Ce, against experiment: 5 of 6 go the right way. This met our marks. The wrong one is Mg's."], "members": [{"member": "n = 0 (Zr32O64)", "r²SCAN+rVV10": 0.0, "r²SCAN": 0.0, "PBEsol": 0.0, "LDA": 0.0, "HSE06": 0.0, "RPA@r²SCAN": 0.0}, {"member": "n = 2 (Zr30Ce2O64)", "r²SCAN+rVV10": 0.0, "r²SCAN": 0.0, "PBEsol": 0.0, "LDA": 0.0, "HSE06": 0.0}, {"member": "n = 4 (Zr28Ce4O64)", "r²SCAN+rVV10": 0.0, "r²SCAN": 0.0, "PBEsol": 0.0, "LDA": 0.0, "HSE06": 0.0}], "agreement": {"margin": 2.0, "all methods": {"on_each_member's_sign": {"agree": 0, "disagree": 0, "too_close_to_tell": 3}, "on_each_pair's_order": {"agree": 0, "disagree": 0, "too_close_to_tell": 3}}, "r²SCAN against r²SCAN+rVV10": {"on_each_member's_sign": {"agree": 0, "disagree": 0, "too_close_to_tell": 3}, "on_each_pair's_order": {"agree": 0, "disagree": 0, "too_close_to_tell": 3}, "mean_difference": 0.0, "mean_absolute_difference_as_percent_of_the_mean_size": null, "mean_absolute_difference_in_changes_between_members_as_percent_of_their_mean_size": null}, "PBEsol against r²SCAN+rVV10": {"on_each_member's_sign": {"agree": 0, "disagree": 0, "too_close_to_tell": 3}, "on_each_pair's_order": {"agree": 0, "disagree": 0, "too_close_to_tell": 3}, "mean_difference": 0.0, "mean_absolute_difference_as_percent_of_the_mean_size": null, "mean_absolute_difference_in_changes_between_members_as_percent_of_their_mean_size": null}, "LDA against r²SCAN+rVV10": {"on_each_member's_sign": {"agree": 0, "disagree": 0, "too_close_to_tell": 3}, "on_each_pair's_order": {"agree": 0, "disagree": 0, "too_close_to_tell": 3}, "mean_difference": 0.0, "mean_absolute_difference_as_percent_of_the_mean_size": null, "mean_absolute_difference_in_changes_between_members_as_percent_of_their_mean_size": null}, "HSE06 against r²SCAN+rVV10": {"on_each_member's_sign": {"agree": 0, "disagree": 0, "too_close_to_tell": 3}, "on_each_pair's_order": {"agree": 0, "disagree": 0, "too_close_to_tell": 3}, "mean_difference": 0.0, "mean_absolute_difference_as_percent_of_the_mean_size": null, "mean_absolute_difference_in_changes_between_members_as_percent_of_their_mean_size": null}}}, {"quantity": "the polar phase's gap, in eV", "methods_and_checks": ["DFT, from structures that the learned potential PET-MAD proposed. Each semilocal functional has its own relaxations, and any other method is a single point on those of r²SCAN+rVV10. A film is a bulk cell, strained from its own composition's stress-free polar phase. The gap counts a defect's level. The nearest checks against measurements follow. The HSE06 gap, against a film of Hf0.5Zr0.5O2: 6% too high on 1 value (mark 10%). This met our marks."], "members": [{"member": "n = 0 (Zr32O64)", "r²SCAN+rVV10": 4.4, "r²SCAN": 4.4, "PBEsol": 3.87, "LDA": 3.9, "HSE06": 5.52, "G₀W₀@r²SCAN": 5.76}, {"member": "n = 2 (Zr30Ce2O64)", "r²SCAN+rVV10": 2.37, "r²SCAN": 2.33, "PBEsol": 2.09, "LDA": 2.15, "HSE06": 3.98}, {"member": "n = 4 (Zr28Ce4O64)", "r²SCAN+rVV10": 2.3, "r²SCAN": 2.27, "PBEsol": 2.03, "LDA": 2.08, "HSE06": 3.87}], "agreement": {"margin": 0.03, "all methods": {"on_each_member's_sign": {"agree": 3, "disagree": 0}, "on_each_pair's_order": {"agree": 3, "disagree": 0}}, "r²SCAN against r²SCAN+rVV10": {"on_each_member's_sign": {"agree": 3, "disagree": 0}, "on_each_pair's_order": {"agree": 3, "disagree": 0}, "mean_difference": -0.0233, "mean_absolute_difference_as_percent_of_the_mean_size": 0.8, "mean_absolute_difference_in_changes_between_members_as_percent_of_their_mean_size": 1.9}, "PBEsol against r²SCAN+rVV10": {"on_each_member's_sign": {"agree": 3, "disagree": 0}, "on_each_pair's_order": {"agree": 3, "disagree": 0}, "mean_difference": -0.36, "mean_absolute_difference_as_percent_of_the_mean_size": 11.9, "mean_absolute_difference_in_changes_between_members_as_percent_of_their_mean_size": 12.4}, "LDA against r²SCAN+rVV10": {"on_each_member's_sign": {"agree": 3, "disagree": 0}, "on_each_pair's_order": {"agree": 3, "disagree": 0}, "mean_difference": -0.313, "mean_absolute_difference_as_percent_of_the_mean_size": 10.4, "mean_absolute_difference_in_changes_between_members_as_percent_of_their_mean_size": 13.3}, "HSE06 against r²SCAN+rVV10": {"on_each_member's_sign": {"agree": 3, "disagree": 0}, "on_each_pair's_order": {"agree": 3, "disagree": 0}, "mean_difference": 1.43, "mean_absolute_difference_as_percent_of_the_mean_size": 47.4, "mean_absolute_difference_in_changes_between_members_as_percent_of_their_mean_size": 23.3}}}, {"quantity": "the barrier to uniform reversal by the tetragonal structure, in meV per formula unit", "methods_and_checks": ["DFT, from structures that the learned potential PET-MAD proposed. Each semilocal functional has its own relaxations, and any other method is a single point on those of r²SCAN+rVV10. A film is a bulk cell, strained from its own composition's stress-free polar phase. A barrier is its top over the starting state, so it leaves out the larger climb from any lower structure on the way. Barriers have no measured values. The nearest checks against measurements follow, for r²SCAN+rVV10. The steepest slope of a uniform reversal's energy against its polarisation, on the route where it's least, against the coercive fields along c of (111) HfO2 films with Ce, Y or Zr: 7.7 times as large on 5 values (mark 50%). This missed our marks. Films switch by nuclei and moving walls."], "members": [{"member": "n = 0 (Zr32O64)", "r²SCAN+rVV10": 44.1, "r²SCAN": 42.4, "PBEsol": 43.7, "LDA": 42.1, "HSE06": 42.5, "RPA@r²SCAN": 48.1}, {"member": "n = 2 (Zr30Ce2O64)", "r²SCAN+rVV10": 34.5, "r²SCAN": 33.7, "PBEsol": 33.2, "LDA": 30.0, "HSE06": 33.6}, {"member": "n = 4 (Zr28Ce4O64)", "r²SCAN+rVV10": 25.6, "r²SCAN": 25.7, "PBEsol": 23.6, "LDA": 19.5, "HSE06": 25.5}], "agreement": {"margin": 2.0, "all methods": {"on_each_member's_sign": {"agree": 3, "disagree": 0}, "on_each_pair's_order": {"agree": 3, "disagree": 0}}, "r²SCAN against r²SCAN+rVV10": {"on_each_member's_sign": {"agree": 3, "disagree": 0}, "on_each_pair's_order": {"agree": 3, "disagree": 0}, "mean_difference": -0.8, "mean_absolute_difference_as_percent_of_the_mean_size": 2.5, "mean_absolute_difference_in_changes_between_members_as_percent_of_their_mean_size": 9.7}, "PBEsol against r²SCAN+rVV10": {"on_each_member's_sign": {"agree": 3, "disagree": 0}, "on_each_pair's_order": {"agree": 3, "disagree": 0}, "mean_difference": -1.23, "mean_absolute_difference_as_percent_of_the_mean_size": 3.6, "mean_absolute_difference_in_changes_between_members_as_percent_of_their_mean_size": 8.6}, "LDA against r²SCAN+rVV10": {"on_each_member's_sign": {"agree": 3, "disagree": 0}, "on_each_pair's_order": {"agree": 3, "disagree": 0}, "mean_difference": -4.2, "mean_absolute_difference_as_percent_of_the_mean_size": 12.1, "mean_absolute_difference_in_changes_between_members_as_percent_of_their_mean_size": 22.2}, "HSE06 against r²SCAN+rVV10": {"on_each_member's_sign": {"agree": 3, "disagree": 0}, "on_each_pair's_order": {"agree": 3, "disagree": 0}, "mean_difference": -0.867, "mean_absolute_difference_as_percent_of_the_mean_size": 2.5, "mean_absolute_difference_in_changes_between_members_as_percent_of_their_mean_size": 8.1}}}, {"quantity": "the barrier to uniform reversal across the cation planes, in meV per formula unit", "methods_and_checks": ["DFT, from structures that the learned potential PET-MAD proposed. Each semilocal functional has its own relaxations, and any other method is a single point on those of r²SCAN+rVV10. A film is a bulk cell, strained from its own composition's stress-free polar phase. A barrier is its top over the starting state, so it leaves out the larger climb from any lower structure on the way. Barriers have no measured values. The nearest checks against measurements follow, for r²SCAN+rVV10. The steepest slope of a uniform reversal's energy against its polarisation, on the route where it's least, against the coercive fields along c of (111) HfO2 films with Ce, Y or Zr: 7.7 times as large on 5 values (mark 50%). This missed our marks. Films switch by nuclei and moving walls."], "members": [{"member": "n = 0 (Zr32O64)", "r²SCAN+rVV10": 131.6, "r²SCAN": 145.5, "PBEsol": 137.2, "LDA": 133.0, "HSE06": 166.8, "RPA@r²SCAN": 146.4}, {"member": "n = 2 (Zr30Ce2O64)", "r²SCAN+rVV10": 132.0, "r²SCAN": 145.5, "PBEsol": 137.5, "LDA": 134.2, "HSE06": 166.5}, {"member": "n = 4 (Zr28Ce4O64)", "r²SCAN+rVV10": 131.9, "r²SCAN": 145.2, "PBEsol": 137.9, "LDA": 136.1, "HSE06": 166.0}], "agreement": {"margin": 2.0, "all methods": {"on_each_member's_sign": {"agree": 3, "disagree": 0}, "on_each_pair's_order": {"agree": 0, "disagree": 0, "too_close_to_tell": 3}}, "r²SCAN against r²SCAN+rVV10": {"on_each_member's_sign": {"agree": 3, "disagree": 0}, "on_each_pair's_order": {"agree": 0, "disagree": 0, "too_close_to_tell": 3}, "mean_difference": 13.6, "mean_absolute_difference_as_percent_of_the_mean_size": 10.3, "mean_absolute_difference_in_changes_between_members_as_percent_of_their_mean_size": null}, "PBEsol against r²SCAN+rVV10": {"on_each_member's_sign": {"agree": 3, "disagree": 0}, "on_each_pair's_order": {"agree": 0, "disagree": 0, "too_close_to_tell": 3}, "mean_difference": 5.7, "mean_absolute_difference_as_percent_of_the_mean_size": 4.3, "mean_absolute_difference_in_changes_between_members_as_percent_of_their_mean_size": null}, "LDA against r²SCAN+rVV10": {"on_each_member's_sign": {"agree": 3, "disagree": 0}, "on_each_pair's_order": {"agree": 0, "disagree": 0, "too_close_to_tell": 3}, "mean_difference": 2.6, "mean_absolute_difference_as_percent_of_the_mean_size": 2.0, "mean_absolute_difference_in_changes_between_members_as_percent_of_their_mean_size": null}, "HSE06 against r²SCAN+rVV10": {"on_each_member's_sign": {"agree": 3, "disagree": 0}, "on_each_pair's_order": {"agree": 0, "disagree": 0, "too_close_to_tell": 3}, "mean_difference": 34.6, "mean_absolute_difference_as_percent_of_the_mean_size": 26.2, "mean_absolute_difference_in_changes_between_members_as_percent_of_their_mean_size": null}}}, {"quantity": "the barrier on the lowest free path found, in meV per formula unit", "methods_and_checks": ["DFT, from structures that the learned potential PET-MAD proposed. Each semilocal functional has its own relaxations, and any other method is a single point on those of r²SCAN+rVV10. A film is a bulk cell, strained from its own composition's stress-free polar phase. A barrier is its top over the starting state, so it leaves out the larger climb from any lower structure on the way. On a free path the rows of atoms needn't reverse in step, so its barrier depends on the cell's size. The main method is r²SCAN+rVV10. The other methods have only the saddle that is highest in the main one. Barriers have no measured values. The nearest checks against measurements follow, for r²SCAN+rVV10. The steepest slope of a uniform reversal's energy against its polarisation, on the route where it's least, against the coercive fields along c of (111) HfO2 films with Ce, Y or Zr: 7.7 times as large on 5 values (mark 50%). This missed our marks. Films switch by nuclei and moving walls."], "members": [{"member": "n = 0 (Zr32O64)", "r²SCAN+rVV10": 33.6, "r²SCAN": 34.6, "PBEsol": 30.7, "LDA": 32.9, "HSE06": 37.9}, {"member": "n = 2 (Zr30Ce2O64)", "r²SCAN+rVV10": 32.3, "r²SCAN": 31.7, "PBEsol": 31.1, "LDA": 27.6, "HSE06": 31.5}, {"member": "n = 4 (Zr28Ce4O64)", "r²SCAN+rVV10": 22.7, "r²SCAN": 23.1, "PBEsol": 20.7, "LDA": 15.6, "HSE06": 23.0}], "agreement": {"margin": 2.0, "all methods": {"on_each_member's_sign": {"agree": 3, "disagree": 0}, "on_each_pair's_order": {"agree": 2, "disagree": 0, "too_close_to_tell": 1}}, "r²SCAN against r²SCAN+rVV10": {"on_each_member's_sign": {"agree": 3, "disagree": 0}, "on_each_pair's_order": {"agree": 2, "disagree": 0, "too_close_to_tell": 1}, "mean_difference": 0.267, "mean_absolute_difference_as_percent_of_the_mean_size": 2.3, "mean_absolute_difference_in_changes_between_members_as_percent_of_their_mean_size": 14.7}, "PBEsol against r²SCAN+rVV10": {"on_each_member's_sign": {"agree": 3, "disagree": 0}, "on_each_pair's_order": {"agree": 2, "disagree": 0, "too_close_to_tell": 1}, "mean_difference": -2.03, "mean_absolute_difference_as_percent_of_the_mean_size": 6.9, "mean_absolute_difference_in_changes_between_members_as_percent_of_their_mean_size": 15.6}, "LDA against r²SCAN+rVV10": {"on_each_member's_sign": {"agree": 3, "disagree": 0}, "on_each_pair's_order": {"agree": 2, "disagree": 0, "too_close_to_tell": 1}, "mean_difference": -4.17, "mean_absolute_difference_as_percent_of_the_mean_size": 14.1, "mean_absolute_difference_in_changes_between_members_as_percent_of_their_mean_size": 58.7}, "HSE06 against r²SCAN+rVV10": {"on_each_member's_sign": {"agree": 3, "disagree": 0}, "on_each_pair's_order": {"agree": 2, "disagree": 0, "too_close_to_tell": 1}, "mean_difference": 1.27, "mean_absolute_difference_as_percent_of_the_mean_size": 6.1, "mean_absolute_difference_in_changes_between_members_as_percent_of_their_mean_size": 46.8}}}, {"quantity": "the polarisation that reverses by the tetragonal structure, in μC/cm²", "methods_and_checks": ["DFT, from structures that the learned potential PET-MAD proposed. Each semilocal functional has its own relaxations, and any other method is a single point on those of r²SCAN+rVV10. A film is a bulk cell, strained from its own composition's stress-free polar phase. The nearest checks against measurements follow, for r²SCAN+rVV10. The polarisation by the tetragonal route, against spontaneous ones inferred from Y-doped HfO2 films: 12% off on 3 values (mark 20%). This met our marks. That polarisation, against √3 times the remanent one of (111) HfO2 films with Ce, Y or Zr: 2.1 times as large on 5 values (mark 20%); the changes are 46% off; 2 of 2 go the right way. This missed our marks. A remanent value counts only the part of a film that is polar and switches."], "members": [{"member": "n = 0 (Zr32O64)", "r²SCAN+rVV10": 53.7, "r²SCAN": 51.7, "PBEsol": 54.5, "LDA": 56.4}, {"member": "n = 2 (Zr30Ce2O64)", "r²SCAN+rVV10": 50.9, "r²SCAN": 48.8, "PBEsol": 51.4, "LDA": 53.1}, {"member": "n = 4 (Zr28Ce4O64)", "r²SCAN+rVV10": 47.6, "r²SCAN": 45.6, "PBEsol": 47.9, "LDA": 49.1}], "agreement": {"margin": 0.3, "all methods": {"on_each_member's_sign": {"agree": 3, "disagree": 0}, "on_each_pair's_order": {"agree": 3, "disagree": 0}}, "r²SCAN against r²SCAN+rVV10": {"on_each_member's_sign": {"agree": 3, "disagree": 0}, "on_each_pair's_order": {"agree": 3, "disagree": 0}, "mean_difference": -2.03, "mean_absolute_difference_as_percent_of_the_mean_size": 4.0, "mean_absolute_difference_in_changes_between_members_as_percent_of_their_mean_size": 1.6}, "PBEsol against r²SCAN+rVV10": {"on_each_member's_sign": {"agree": 3, "disagree": 0}, "on_each_pair's_order": {"agree": 3, "disagree": 0}, "mean_difference": 0.533, "mean_absolute_difference_as_percent_of_the_mean_size": 1.1, "mean_absolute_difference_in_changes_between_members_as_percent_of_their_mean_size": 8.2}, "LDA against r²SCAN+rVV10": {"on_each_member's_sign": {"agree": 3, "disagree": 0}, "on_each_pair's_order": {"agree": 3, "disagree": 0}, "mean_difference": 2.13, "mean_absolute_difference_as_percent_of_the_mean_size": 4.2, "mean_absolute_difference_in_changes_between_members_as_percent_of_their_mean_size": 19.7}}}, {"quantity": "the polarisation that reverses across the cation planes, in μC/cm²", "methods_and_checks": ["DFT, from structures that the learned potential PET-MAD proposed. Each semilocal functional has its own relaxations, and any other method is a single point on those of r²SCAN+rVV10. A film is a bulk cell, strained from its own composition's stress-free polar phase. The nearest checks against measurements follow, for r²SCAN+rVV10. The polarisation by the tetragonal route, against spontaneous ones inferred from Y-doped HfO2 films: 12% off on 3 values (mark 20%). This met our marks. That polarisation, against √3 times the remanent one of (111) HfO2 films with Ce, Y or Zr: 2.1 times as large on 5 values (mark 20%); the changes are 46% off; 2 of 2 go the right way. This missed our marks. A remanent value counts only the part of a film that is polar and switches."], "members": [{"member": "n = 0 (Zr32O64)", "r²SCAN+rVV10": 66.4, "r²SCAN": 67.8, "PBEsol": 66.2, "LDA": 66.1}, {"member": "n = 2 (Zr30Ce2O64)", "r²SCAN+rVV10": 68.3, "r²SCAN": 69.8, "PBEsol": 68.4, "LDA": 68.5}, {"member": "n = 4 (Zr28Ce4O64)", "r²SCAN+rVV10": 70.9, "r²SCAN": 72.2, "PBEsol": 71.2, "LDA": 71.8}], "agreement": {"margin": 0.3, "all methods": {"on_each_member's_sign": {"agree": 3, "disagree": 0}, "on_each_pair's_order": {"agree": 3, "disagree": 0}}, "r²SCAN against r²SCAN+rVV10": {"on_each_member's_sign": {"agree": 3, "disagree": 0}, "on_each_pair's_order": {"agree": 3, "disagree": 0}, "mean_difference": 1.4, "mean_absolute_difference_as_percent_of_the_mean_size": 2.0, "mean_absolute_difference_in_changes_between_members_as_percent_of_their_mean_size": 4.4}, "PBEsol against r²SCAN+rVV10": {"on_each_member's_sign": {"agree": 3, "disagree": 0}, "on_each_pair's_order": {"agree": 3, "disagree": 0}, "mean_difference": 0.0667, "mean_absolute_difference_as_percent_of_the_mean_size": 0.3, "mean_absolute_difference_in_changes_between_members_as_percent_of_their_mean_size": 11.1}, "LDA against r²SCAN+rVV10": {"on_each_member's_sign": {"agree": 3, "disagree": 0}, "on_each_pair's_order": {"agree": 3, "disagree": 0}, "mean_difference": 0.267, "mean_absolute_difference_as_percent_of_the_mean_size": 0.7, "mean_absolute_difference_in_changes_between_members_as_percent_of_their_mean_size": 26.7}}}]}